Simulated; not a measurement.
{"formula": "Rh2MnSn", "space_group": "Fm-3m", "property": "a structure, formation energy and energy above competing phases from up to four learned potentials", "method": {"name": "a look by learned potentials, starting from the crystal as relaxed in r²SCAN", "program": "UPET 0.3.1; MACE 0.3.16; ASE 3.30", "run_in": "the learned potential PET-OMATPES", "as_run": ["Learned potentials relaxed the crystal again, with its symmetry kept, so the structure and all values here come from their relaxations and not from DFT's. They give no moments and no gap. This is PET-OMATPES's structure."], "in_general": "Up to four learned potentials, and not DFT, relax the crystal, its elements and its likeliest competing phases: PET-MAD 1.6 and PET-OMATPES, which learned r²SCAN, and PET-OMat and MACE-MPA-0, which learned PBE. The first that suits it gives the values. None has dispersion or tells magnetic orders apart. For nine in ten dense, nonmagnetic crystals, volume was within 1% of r²SCAN's, and energy above competing phases within 25 meV per atom. ASE relaxes each structure, and our own scripts compare their energies. A gas is taken as a solid, with a fixed correction to r²SCAN's gas in the potentials that learned that functional.", "caveats": ["In our tests against r²SCAN, PET-OMATPES's formation energies were typically 0.05 eV too low for each Mn (with a scatter of 0.07)."]}, "notes": ["potential | learned from | space group | volume (Å³ per atom) | formation energy (eV per atom) | height above the lowest mixture (meV per atom)", "In our tests against r²SCAN, PET-OMATPES's formation energies were typically 0.05 eV too low for each Mn (with a scatter of 0.07).", "Fixed settings of the potentials' relaxations of a crystal and its competing phases, unless a run says otherwise: BFGS moves the atoms and the cell together, in steps of up to 0.15 Å, until the forces are under 0.003 eV/Å or ten energies in a row lie within 0.04 meV per atom. It stops after 300 steps, or fewer in a cell of over 20 atoms, and has then settled only if its energy moved by under 2 meV per atom in the last fifth of those steps."], "caution": "Some of these results are doubtful; see the notes after them.", "structure": {"cell": {"a": 6.253}, "sites": [["Rh", "8c", 0.25, 0.25, 0.25], ["Mn", "4a", 0, 0, 0], ["Sn", "4b", 0.5, 0.5, 0.5]], "relaxed_in": "r²SCAN", "starting_structure": "a measured one from the Crystallography Open Database"}, "values": {"volume_in_a_learned_potential_at_its_own_relaxed_structure_in_Å³_per_atom": 15.35, "formation_energy_in_a_learned_potential_at_its_own_relaxed_structures_in_eV_per_atom": -0.626, "energy_above_competing_phases_in_a_learned_potential_at_its_own_relaxed_structures_in_meV_per_atom": -79}, "notes_on_the_results": {"notes": ["Learned potentials relaxed the crystal again, with its symmetry kept, so the structure and all values here come from their relaxations and not from DFT's. They give no moments and no gap. This is PET-OMATPES's structure.", "Relaxed Rh₂MnSn: space group Fm-3m, 4 atoms in the primitive cell, 15.35 Å³ per atom, 10.26 g/cm³", "{\"group\": \"Fm-3m\", \"cell\": {\"a\": 6.262}, \"sites\": [[\"Rh\", \"8c\", 0.25, 0.25, 0.25], [\"Mn\", \"4a\", 0, 0, 0], [\"Sn\", \"4b\", 0.5, 0.5, 0.5]]}", "Neighbours: Rh has 4 Sn at 2.71 Å, 4 Mn at 2.71 Å and 6 Rh at 3.13 Å. Mn has 8 Rh at 2.71 Å and 6 Sn at 3.13 Å. Sn has 8 Rh at 2.71 Å and 6 Mn at 3.13 Å.", "PET-OMATPES | r²SCAN | Fm-3m | 15.35 | −0.626 | −79", "PET-OMat | PBE | Fm-3m | 15.57 | −0.407 | −65", "MACE-MPA-0 | PBE | Fm-3m | 15.64 | −0.451 | −75", "Each potential's energies are on its own scale. It relaxed the elements too, and the listed phases that were likeliest to compete: 4 compounds of other formulas. In PET-OMATPES the energy above these competing phases is −79 meV per atom, which is the height above the mixture.", "PET-MAD is left out, since it learned from calculations without spin. Given the above, the following numbers count as no result, and can be far off. PET-MAD gave a volume of 14.57 Å³ per atom, a formation energy of 0.088 eV per atom and a height of 338 meV per atom above the lowest mixture.", "In PET-OMATPES, PET-OMat and MACE-MPA-0, the lowest mixture is 67% Mn₃Rh₄Sn (from our own calculations, space group I4/mmm) and 33% RhSn (structure by analogy, space group Pnma), by atoms. In PET-MAD, it is 50% RhSn (structure by analogy, space group Pnma), 25% elemental Mn (space group I-43m) and 25% elemental Rh (space group Fm-3m), by atoms.", "Relaxing the crystal took 2 steps in PET-OMATPES (from PET-OMat's result), 2 steps in PET-OMat and 3 steps in MACE-MPA-0."]}, "run_times": {"this_calculation": ["The learned potentials MACE-MPA-0, PET-MAD, PET-OMat and PET-OMATPES, relaxation in each, 11 runs: from 15 s (4 atoms) to 31 s (8 atoms) on 4 vCPUs, summing to 4.3 min."]}}